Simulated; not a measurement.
{"film": "amorphous In–Zn oxide (In:Zn = 5:1)", "defect": "one added H", "method": "Plane-wave PAW DFT in VASP 6.6.1, with the potentials In_d, Ga_d_GW, Zn, O and H, at 450 eV, in a periodic amorphous cell of about 72 metal atoms, made self-consistent at the one k-point (¼, ¼, ¼). Each run begins with a rough one in PBEsol, which in a charged cell gives a BRMIX warning, as it starts from neutral atoms. Every run is a single point at a structure that r²SCAN relaxed in our DFT code, in a cell that a learned potential had quenched. A defect's structure is a minimum from a search about one site. It needn't be the lowest there, nor its charge the stable one. The cell has one defect for about 100 O, and a uniform background cancels any charge. Its O are matched to the perfect film's by the least movement, which also names any vacant site, and a distance from the defect is from the nearest of that site and its H. r²SCAN and LAK are meta-GGAs, and HSE06 is a screened hybrid. A quadrupole coupling, as NMR sees it, is C_Q = eQV_zz/h, where V_zz is the largest principal value in size of the electric field gradient at the nucleus, with the atoms at rest and no spin. η is that tensor's asymmetry, from 0 to 1, and near 1 the sign of C_Q means little. Q is 2.85783 for ²H, −25.58 for ¹⁷O, 772 for ¹¹⁵In, 107 for ⁷¹Ga and 122 for ⁶⁷Zn, in mb (Pyykkö, Mol. Phys. 116, 1328, 2018), the last good to 8%. The cores are frozen, so their polarisation is left out. The atoms described are any H, any hydroxyl's O, the nearest metal to any H on metal and, where electrons are trapped, the nearby metal or pair of metals whose spheres gain most s electrons in r²SCAN. Beside an H, those must also match the metals that hold the electrons in our DFT code. If that leaves no O or no metal, the most changed one is added, which is that within 4 Å whose 1s level the defect moves most, up or down. In, Ga and Zn count as bonded to O within 2.65, 2.35 and 2.5 Å, and to H within 2.45, 2.2 and 2.25, and H to O within 1.3.", "film's_making": "The film is modelled by 7 cubic, periodic and stoichiometric cells of 174 atoms, with no surface and no hydrogen of their own. A learned potential cooled each from a melt, at 30 K/ps from 1,900 to 700 K, at no pressure. Most compositions were cooled more slowly, but those like this one then tend to crystallise. 1 more of this film's cells was dropped for beginning to crystallise. r²SCAN relaxed the cells to zero pressure, though a cube keeps a shear stress of about 1 GPa, and aged them: it put a vacancy (neutral, and +2) or a proton at each O, or a hydride beside each metal atom, relaxed, undid that and relaxed again, and kept any form that was over 0.04 eV lower with no O–O or metal–metal bond. A wider search can still find lower ones. A sputtered or ALD film isn't made so, and its structure may differ.", "known_errors": "Against PySCF's r²SCAN with all electrons in 11 small molecules, the gradients at In, Ga and Zn were on average 10 to 12% too small with the usual potentials, and 2 to 4% with semicore ones, which free the next s and p shells. With either they were about 4% too small at O, and 3% too large at H. In four cells of amorphous InGaZnO₄, semicore potentials raised In's by 10%, Ga's by 9% and Zn's by 4%. No value here is corrected for that. In five defects' cells with the usual potentials, a cutoff of 600 eV or four k-points moved an element's in r²SCAN by under 1% on average. No larger cell was tried, and no second code has repeated a film.", "lab_check": "Against seven measured couplings of Zn, Ga and O in crystalline oxides and hydroxides, r²SCAN's median miss was 20%, which misses our bar of 15%, LAK's 20% and HSE06's 18%. r²SCAN's were 20 to 26% too small at three Ga, 43% at the one Zn, and up to 17% too large at three O. With semicore potentials, which we tried afterwards, its median miss was 18%. We found none at In or H, or in a film.", "series": "Quadrupole couplings: added H atoms in amorphous In–Zn oxide (In:Zn = 5:1)", "cell": {"name": "cell 1, site 108", "atoms_with_no_defect": "In60 Zn12 O102", "side_Å": 13.3, "film's_density_g/cm³": 6.63}, "charge": "−1", "hydrogen_is": "a hydroxyl", "atoms_within_4_Å_of_the_defect_or_described_below,_by_their_numbers_in_this_cell,_xyz_in_Å": "H 174: 0.00 0.00 0.00; O 111: 0.35 0.01 0.95; O 126: -0.54 -0.08 -1.43; In 38: 0.06 -2.51 0.31; In 3: -2.51 0.30 -0.55; In 56: 1.97 1.39 1.00; O 114: -2.04 -1.70 0.17; In 22: 0.56 1.48 -2.20; O 95: 2.25 1.62 -0.99; In 14: 0.45 -1.77 -2.33; O 122: -2.44 0.88 1.49; In 33: -0.72 1.47 2.56; O 150: -1.47 2.40 -1.28; O 108: 0.11 2.89 1.15; O 96: -0.40 -2.10 2.38; In 20: 1.58 -1.20 2.76; In 52: -2.43 -1.20 2.19; O 78: 3.16 -0.36 1.41; O 75: 1.26 0.95 3.16; O 131: 1.47 -0.16 -3.36; O 80: 2.13 -2.81 1.35; In 50: 3.43 -1.91 -0.07", "about_this_form": ["In r²SCAN this form's highest filled level lies over the conduction edge or within 0.3 eV of it, so in a larger cell the band may take its electrons.", "Its H is bonded as at charge +1, and metals nearby trap the two further electrons. Except in Ga-rich films with no In, such forms nearly always lie over their site's form at +1 in HSE06, even with the Fermi level at the conduction edge.", "The film doesn't go back once this defect is undone, so its changes include a lasting rearrangement."], "nuclei": [{"nucleus": "²H of atom 174", "is": "a hydroxyl's H", "neighbours_(and_how_many_O_each_metal_has)": "nearest O at 1.014 and 1.53 Å; its O has In at 2.13 Å (6 O), In at 2.42 Å (5 O), In at 2.50 Å (6 O), In at 2.62 Å (5 O)", "C_Q_MHz": {"r²SCAN": 0.157, "LAK": 0.151, "HSE06": 0.157}, "η": {"r²SCAN": 0.03, "LAK": 0.04, "HSE06": 0.03}}, {"nucleus": "¹⁷O of atom 111", "is": "a hydroxyl's O", "neighbours_(and_how_many_O_each_metal_has)": "In at 2.13 Å (6 O), In at 2.42 Å (5 O), In at 2.50 Å (6 O), In at 2.62 Å (5 O); H at 1.014 Å", "from_the_defect_Å": 1.01, "in_the_perfect_film": "In at 2.06 Å (6 O), Zn at 2.07 Å (5 O), In at 2.11 Å (6 O), In at 2.16 Å (6 O)", "moved_from_there_Å": 3.41, "in_the_perfect_film_in_r²SCAN": {"C_Q_MHz": -1.97, "η": 0.73}, "C_Q_MHz": {"r²SCAN": -3.96, "LAK": -4.26, "HSE06": -3.97}, "η": {"r²SCAN": 0.15, "LAK": 0.11, "HSE06": 0.19}}, {"nucleus": "¹¹⁵In of atom 38", "is": "a metal with a share of the trapped electrons", "neighbours": "O at 2.16, 2.18, 2.26, 2.33 and 2.62 Å; nearest metal In at 2.76 Å", "from_the_defect_Å": 2.53, "in_the_perfect_film": "O at 2.06, 2.08, 2.17, 2.20, 2.26 and 2.36 Å; nearest metal In at 2.98 Å", "moved_from_there_Å": 0.78, "s_electrons_gained_in_r²SCAN": 0.13, "in_the_perfect_film_in_r²SCAN": {"C_Q_MHz": -259, "η": 0.57}, "C_Q_MHz": {"r²SCAN": -307, "LAK": -326, "HSE06": -331}, "η": {"r²SCAN": 0.38, "LAK": 0.35, "HSE06": 0.37}}, {"nucleus": "¹¹⁵In of atom 14", "is": "a metal with a share of the trapped electrons", "neighbours": "O at 2.15, 2.17, 2.24, 2.24 and 2.62 Å; nearest metal In at 2.76 Å", "from_the_defect_Å": 2.96, "in_the_perfect_film": "O at 2.05, 2.11, 2.16, 2.18, 2.36 and 2.38 Å; nearest metal In at 2.98 Å", "moved_from_there_Å": 0.83, "s_electrons_gained_in_r²SCAN": 0.08, "in_the_perfect_film_in_r²SCAN": {"C_Q_MHz": -278, "η": 0.85}, "C_Q_MHz": {"r²SCAN": 273, "LAK": 278, "HSE06": 292}, "η": {"r²SCAN": 0.49, "LAK": 0.57, "HSE06": 0.51}}], "other_atoms_within_4_Å": {"columns": "the atom (and its neighbours), its distance from the defect in Å, C_Q in MHz in the perfect film in r²SCAN, the same here in r²SCAN, LAK and HSE06, and η here in r²SCAN", "rows": ["O 126 (In3) 1.53 4.24 3.11 2.79 3.34 0.15", "In 3 (6 O, was 5 O) 2.59 -266 -233 -230 -244 0.49", "In 56 (6 O, was 5 O) 2.61 290 233 230 244 0.17", "O 114 (In4) 2.66 2.87 -2.47 -2.39 -2.62 0.52", "In 22 (6 O) 2.71 208 -316 -317 -336 0.61", "O 95 (In3) 2.94 5.14 5.06 4.60 5.36 0.18", "O 122 (In3) 2.99 -4.60 -3.62 -3.36 -3.83 0.57", "In 33 (5 O) 3.04 342 279 276 296 0.39", "O 150 (In4) 3.10 2.39 -3.42 -3.12 -3.70 0.50", "O 108 (In4) 3.12 2.93 3.82 3.57 4.06 0.13", "O 96 (In4) 3.19 -2.53 2.53 2.43 2.62 0.56", "In 20 (6 O) 3.40 -204 222 219 232 0.46", "In 52 (6 O) 3.48 336 277 275 290 0.62", "O 78 (In4) 3.48 -2.01 -1.81 -1.68 -1.98 0.55", "O 75 (In3Zn) 3.53 1.28 3.04 2.77 3.11 0.57", "O 131 (In4) 3.67 -1.45 -2.12 -2.02 -2.21 0.48", "O 80 (In4, was In3) 3.77 2.07 1.25 1.16 1.48 0.81", "In 50 (5 O, was 6 O) 3.93 -163 262 259 273 0.73"]}, "run_times": ["r²SCAN ground state, with core levels and field gradients, in VASP, 2 runs (174 to 175 atoms): 728 to 740 s each on 16 vCPUs (AMD EPYC).", "LAK ground state, with core levels and field gradients, in VASP (175 atoms): 914 s on 16 vCPUs (AMD EPYC).", "HSE06 ground state, with core levels and field gradients, in VASP (175 atoms): 3,290 s on 16 vCPUs (AMD EPYC)."]}